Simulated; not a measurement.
{"formula": "TlMnZrF7", "space_group": "Cmcm", "property": "phonon spectrum", "method": {"name": "harmonic phonons by finite displacements in r²SCAN+U", "program": "Our DFT code for the forces and phonopy 4.13 for the interpolation, with our own scripts for the force constants and sums", "known_error": "In our tests of r²SCAN, 11 of 136 crystals with a measured structure had an imaginary mode, and in 7 crystals whose lowest mode was at 20i to 73i cm⁻¹, VASP's lay within 9 cm⁻¹ of it."}, "notes": ["The force constants are from frozen waves at 8 distinct wavevectors, on a superlattice that is at least 12 Å across.", "Its magnetic state has less symmetry than its space group, as has any distortion that comes with it, which can split modes, and where it makes two kinds of one named point, the softer is listed.", "The LO–TO splitting is from Born charges and ε∞ found by perturbation theory in our DFT code with PBEsol+U, on the crystal as relaxed in PBEsol+U, with a U of 3.9 eV on Mn, so the longitudinal modes and the highest frequency are less sure than the rest.", "The zone's boundary is listed only where a wave doubles the cell.", "The dispersion's lines are in the reciprocal axes of the conventional cell, and run from Γ up to the wave that doubles the primitive cell. A point with * is interpolated, which is least sure for the lowest branches, and can make a real mode imaginary. At ζ = 0 the longitudinal modes have their shift for that direction. The moments make some equivalent directions unlike. Each line is only one of those, and its indices don't say which.", "A negative frequency is an imaginary one.", "Wavevectors q are in the reciprocal axes of the conventional cell. After ≡ comes the shortest equivalent one.", "The vibrations are calculated without spin–orbit coupling, which can shift them with such heavy atoms.", "The remaining notes are on the crystal's structure and ground state.", "A measured crystal that otherwise matches it is reported with a distortion to a lower symmetry, which the calculated one lacks.", "In our tests on five chlorides and bromides, the gap in r²SCAN with a U was up to 1.5 eV too narrow. We have tested no fluoride, whose gap may be several eV too narrow.", "With spin–orbit coupling a gap in r²SCAN+U is usually too narrow, so it needn't be nearer the real one than the gap without.", "r²SCAN+U can choose the wrong magnetic order, or give one to a crystal that really has none."], "caution": "Some of these results are doubtful; see the notes after them.", "structure": {"cell": {"a": 6.679, "b": 10.962, "c": 8.299}, "sites": [["Tl", "4a", 0, 0, 0], ["Mn", "4c", 0, 0.3084, 0.25], ["Zr", "4c", 0, 0.6908, 0.25], ["F", "4c", 0, 0.5046, 0.25], ["F", "8f", 0, 0.2999, 0.506], ["F", "8g", 0.1828, 0.848, 0.25], ["F", "8g", 0.198, 0.1416, 0.25]], "relaxed_in": "r²SCAN+U (U = 1.7 eV on Mn)", "starting_structure": "a measured one from the Crystallography Open Database"}, "values": {"has_imaginary_modes": true, "most_imaginary_frequency_cm-1": -21, "most_imaginary_at": "q = (1/2, 1/2, 0)", "highest_frequency_cm-1": 585, "optical_frequencies_at_gamma_cm-1": [11, 16, 26, 30, 43, 45, 57, 59, 59, 66, 66, 75, 83, 99, 101, 116, 124, 126, 127, 135, 141, 151, 156, 181, 190, 191, 197, 201, 206, 209, 234, 248, 258, 268, 290, 296, 301, 306, 321, 333, 338, 368, 369, 373, 378, 406, 409, 424, 427, 437, 460, 471, 483, 496, 533, 574, 584], "frequencies_at_zone_boundary_cm-1": {"q = (1/2, 1/2, 0)": [-21, 20, 24, 34, 42, 45, 48, 50, 61, 64, 69, 80, 83, 84, 86, 93, 97, 115, 123, 126, 127, 139, 154, 163, 177, 180, 182, 183, 188, 189, 199, 202, 202, 205, 214, 226, 288, 290, 294, 295, 306, 310, 330, 333, 360, 368, 393, 395, 430, 432, 439, 442, 467, 471, 487, 487, 489, 558, 572, 583], "q = (1, 0, 0) ≡ (0, 1, 0)": [-14, -12, 26, 29, 39, 44, 47, 52, 52, 56, 63, 81, 89, 94, 94, 98, 102, 109, 114, 116, 120, 128, 143, 147, 149, 152, 157, 165, 180, 186, 193, 197, 228, 239, 248, 251, 273, 275, 278, 297, 319, 335, 337, 341, 368, 368, 378, 403, 418, 431, 434, 438, 445, 484, 490, 490, 517, 535, 572, 585], "q = (0, 0, 1/2)": [25, 25, 33, 33, 48, 48, 49, 49, 51, 51, 55, 55, 82, 82, 86, 86, 88, 88, 131, 131, 135, 135, 145, 145, 153, 153, 194, 194, 205, 205, 206, 206, 214, 214, 254, 254, 286, 286, 293, 293, 304, 304, 336, 336, 368, 368, 376, 376, 407, 407, 426, 426, 450, 450, 474, 474, 568, 568, 584, 584], "q = (1/2, 1/2, 1/2)": [26, 26, 39, 39, 43, 43, 53, 53, 60, 60, 78, 78, 93, 93, 96, 96, 100, 100, 133, 133, 142, 142, 162, 162, 180, 180, 188, 188, 192, 192, 198, 198, 203, 203, 243, 243, 247, 247, 294, 294, 308, 308, 330, 330, 364, 364, 391, 391, 432, 432, 439, 439, 457, 457, 472, 472, 557, 557, 579, 579], "q = (1, 0, 1/2) ≡ (0, 1, 1/2)": [26, 26, 39, 39, 48, 48, 58, 58, 71, 71, 71, 71, 86, 86, 93, 93, 107, 107, 116, 116, 126, 126, 147, 147, 155, 155, 164, 164, 206, 206, 211, 211, 219, 219, 249, 249, 251, 251, 276, 276, 329, 329, 339, 339, 368, 368, 388, 388, 425, 425, 434, 434, 453, 453, 483, 483, 553, 553, 579, 579]}, "dispersion_cm-1": {"(ζ, 0, 0)": {"ζ = 0": [0, 0, 0, 11, 16, 26, 30, 45, 55, 57, 59, 59, 65, 66, 75, 83, 99, 101, 116, 124, 126, 134, 135, 151, 155, 156, 181, 190, 191, 197, 201, 206, 209, 234, 258, 259, 268, 296, 301, 306, 313, 321, 334, 338, 369, 373, 378, 392, 406, 409, 427, 437, 460, 471, 483, 496, 518, 533, 574, 584], "ζ = 1/2*": [-11, 21, 33, 34, 35, 42, 43, 53, 55, 68, 73, 75, 82, 92, 92, 100, 110, 111, 111, 121, 127, 130, 149, 161, 179, 181, 182, 183, 189, 191, 192, 206, 207, 207, 211, 233, 286, 292, 295, 297, 298, 302, 330, 342, 349, 374, 391, 399, 430, 433, 434, 448, 459, 473, 486, 489, 517, 536, 572, 584], "ζ = 1": [-14, -12, 26, 29, 39, 44, 47, 52, 52, 56, 63, 81, 89, 94, 94, 98, 102, 109, 114, 116, 120, 128, 143, 147, 149, 152, 157, 165, 180, 186, 193, 197, 228, 239, 248, 251, 273, 275, 278, 297, 319, 335, 337, 341, 368, 368, 378, 403, 418, 431, 434, 438, 445, 484, 490, 490, 517, 535, 572, 585]}, "(0, ζ, 0)": {"ζ = 0": [0, 0, 0, 11, 16, 26, 30, 43, 45, 57, 59, 65, 66, 75, 82, 83, 99, 101, 116, 124, 126, 127, 135, 141, 151, 164, 181, 190, 191, 197, 206, 209, 212, 234, 248, 258, 268, 290, 296, 306, 321, 325, 333, 338, 368, 369, 373, 378, 406, 424, 427, 437, 460, 471, 483, 487, 496, 561, 578, 584], "ζ = 1/2*": [15, 16, 21, 26, 35, 44, 48, 50, 54, 54, 55, 65, 69, 83, 84, 94, 96, 108, 112, 120, 123, 126, 134, 143, 148, 164, 167, 188, 191, 195, 197, 198, 220, 231, 248, 256, 271, 279, 288, 311, 313, 332, 335, 340, 368, 369, 377, 380, 419, 428, 433, 439, 447, 476, 483, 493, 504, 552, 574, 585], "ζ = 1": [-14, -12, 26, 29, 39, 44, 47, 52, 52, 56, 63, 81, 89, 94, 94, 98, 102, 109, 114, 116, 120, 128, 143, 147, 149, 152, 157, 165, 180, 186, 193, 197, 228, 239, 248, 251, 273, 275, 278, 297, 319, 335, 337, 341, 368, 368, 378, 403, 418, 431, 434, 438, 445, 484, 490, 490, 517, 535, 572, 585]}, "(0, 0, ζ)": {"ζ = 0": [0, 0, 0, 12, 16, 26, 43, 45, 54, 57, 59, 59, 65, 66, 75, 84, 99, 101, 116, 124, 126, 127, 135, 141, 151, 156, 181, 190, 194, 201, 206, 209, 234, 248, 258, 258, 268, 290, 296, 301, 306, 321, 333, 338, 368, 369, 373, 378, 406, 409, 424, 427, 437, 460, 471, 496, 533, 574, 584, 584], "ζ = 1/4*": [16, 18, 26, 28, 33, 39, 42, 44, 56, 58, 62, 66, 67, 71, 77, 90, 93, 105, 109, 129, 131, 131, 142, 142, 149, 157, 178, 194, 198, 200, 205, 208, 228, 249, 251, 257, 266, 291, 295, 301, 305, 310, 334, 337, 368, 369, 374, 377, 406, 409, 425, 427, 441, 458, 470, 485, 548, 578, 580, 585], "ζ = 1/2": [25, 25, 33, 33, 48, 48, 49, 49, 51, 51, 55, 55, 82, 82, 86, 86, 88, 88, 131, 131, 135, 135, 145, 145, 153, 153, 194, 194, 205, 205, 206, 206, 214, 214, 254, 254, 286, 286, 293, 293, 304, 304, 336, 336, 368, 368, 376, 376, 407, 407, 426, 426, 450, 450, 474, 474, 568, 568, 584, 584]}}, "density_of_states": {"bin_width_cm-1": 40, "percent_of_modes": [7, 13, 12, 10, 9, 8, 4, 7, 5, 6, 5, 6, 2, 2, 4], "percent_imaginary": 0.4}, "mean_frequency_cm-1": null, "zero_point_energy_meV_per_atom": null, "vibrational_entropy_J_per_K_mol_atoms": null, "isochoric_heat_capacity_J_per_K_mol_atoms": null}, "ground_state": {"method": "r²SCAN+U", "program": "our DFT code", "energy_above_hull_meV_per_atom": 0, "magnetic_order": "antiferromagnetic", "kind_of_order_is_decided_in_this_method": false}, "notes_on_the_results": {"notes": ["There are imaginary modes at 3 of the 8 wavevectors that were calculated. The lowest calculated mode is 21i cm⁻¹ at q = (1/2, 1/2, 0). It has 78% of its kinetic energy on F and 22% on Tl. F moves furthest. So the crystal would probably distort at 0 K, unless zero-point motion prevents it. Heat can make such a structure stable, which harmonic phonons can't show.", "The optical frequencies at Γ are without the shift of the longitudinal modes, which takes none above the highest.", "The sums over the modes don't count as values, since they need every mode to be real. With every imaginary mode, which is 0.4% of all, taken as a real one of the same size, the sums over the zone give a mean frequency of 235 cm⁻¹, a zero-point energy of 43.7 meV per atom, and at 298 K an entropy of 31.5 and a heat capacity of 21.7 J/(K·mol of atoms).", "The forces are those of its calculated antiferromagnetic order at 0 K.", "The remaining notes are on the crystal's structure and ground state.", "The crystal's relaxation began in space group P2_1/m with 20 atoms in the primitive cell, and ended within 0.03 Å of the higher symmetry of space group Cmcm.", "The magnetic order is undecided, since the lowest states are too close to rank with confidence.", "The gap depends on the order: in r²SCAN+U and on the same k-points, another state, with a net moment of 5.0 μB per formula unit, has a gap that is 0.20 eV narrower.", "The ground state's band edges weren't searched for again with spin–orbit coupling, so its gap with that may be too wide."]}, "run_times": {"this_property": ["Our DFT code, r²SCAN+U single point, 286 runs (spin-polarised): from 21 s (40 atoms, 32 k-points) to 72 s (80 atoms, 16 k-points) on 16 vCPUs (AMD EPYC), summing to 3.7 h.", "Our DFT code, PBEsol+U single point (40 atoms, 24 k-points, spin-polarised): 14 s on 16 vCPUs (AMD EPYC).", "Our DFT code, PBEsol+U relaxation, 2 runs (40 atoms, spin-polarised): 29 s (72 k-points, 2 steps) and 39 s (24 k-points, 6 steps) on 16 vCPUs (AMD EPYC).", "Our DFT code, PBEsol+U single point with band energies, 3 runs (40 atoms, 72 k-points, spin-polarised): from 34 s (bands at 15 k-points) to 77 s (bands at 95 k-points) on 16 vCPUs (AMD EPYC), summing to 2.9 min.", "Our DFT code, PBEsol+U DFPT permittivity and Born charges with their ground state (40 atoms, 24 k-points, further k-points of its own for the field's response, spin-polarised): 1.7 min on 16 vCPUs (AMD EPYC).", "phonopy, phonon spectrum and thermal properties from given force constants (20 atoms): 24 s on 4 vCPUs (Intel Xeon).", "phonopy, phonon density of states from given force constants (20 atoms): 8 s on 4 vCPUs (Intel Xeon).", "phonopy, phonon dispersion from given force constants (20 atoms): 1 s on 4 vCPUs (Intel Xeon).", "Together these used 61 vCPU-hours."]}}